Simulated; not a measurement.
{"formula": "TiPd4Zn5", "space_group": "P4/mmm", "property": "a calculation that gave no result", "of": {"calculation": "a calculation of field gradients", "settings": {"element": "Zn", "spin_orbit": false}}, "method": {"name": "a calculation of field gradients, for the crystal as relaxed in r²SCAN", "program": "dft"}, "notes": ["The remaining notes are on the crystal's structure and ground state.", "r²SCAN can give a metal moments that are too large, or that the real one lacks, and can choose the wrong order."], "caution": "The crystal's structure or ground state is in some doubt; see the notes after the results.", "structure": {"cell": {"a": 3.057, "c": 15.241}, "sites": [["Ti", "1a", 0, 0, 0], ["Pd", "2g", 0, 0, 0.2077], ["Pd", "2g", 0, 0, 0.4026], ["Zn", "1d", 0.5, 0.5, 0.5], ["Zn", "2h", 0.5, 0.5, 0.1117], ["Zn", "2h", 0.5, 0.5, 0.3043]], "relaxed_in": "r²SCAN", "starting_structure": "a calculated one from the Alexandria database"}, "ground_state": {"method": "r²SCAN", "program": "dft", "energy_above_hull_meV_per_atom": 34, "magnetic_order": "antiferromagnetic", "kind_of_order_is_decided_in_this_method": false}, "notes_on_the_results": {"notes": ["The electrons settled in another state when they were calculated again.", "The remaining notes are on the crystal's structure and ground state.", "Started from a learned potential's guess instead, DFT relaxes the crystal into another form, with space group P4/mmm and 14.25 Å³ per atom, which is 3 meV per atom lower.", "The magnetic order is undecided, since the lowest states are too close to rank with confidence."]}, "run_times": {"this_calculation": ["r²SCAN single point with electric field gradients, 5 runs (20 atoms, spin-polarised): from 57 s (324 k-points) to 5.1 min (900 k-points) on 16 vCPUs, summing to 16 min."]}}